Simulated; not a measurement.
{"formula": "K2PtF6", "space_group": "P-3m1", "property": "band gap under pressure", "method": {"name": "r²SCAN, from cells of slightly less and more volume with the shape and atoms relaxed, at 0 K", "program": "dft", "known_error": "In our tests of r²SCAN on nine mostly stiff crystals without moments, the gap's dE/d ln V was on average 1.0 eV from the measured one and its dE/dP 7 meV per GPa, though a soft crystal's error per GPa can be many times that."}, "notes": ["The slopes leave out spin–orbit coupling, which can change them.", "The remaining notes are on the crystal's structure and ground state.", "In our tests on compounds of Rh, Ir, Pd, Pt or Au with oxygen or a halogen, the gap in r²SCAN was typically 30 to 50% narrower than HSE06's, which may itself be too wide.", "With spin–orbit coupling a gap in r²SCAN is usually too narrow, so it needn't be nearer the real one than the gap without."], "caution": "Some of these results are doubtful; see the notes after them.", "structure": {"cell": {"a": 5.771, "c": 4.57}, "sites": [["K", "2d", "1/3", "2/3", 0.284], ["Pt", "1a", 0, 0, 0], ["F", "6i", 0.1646, 0.8354, 0.7724]], "relaxed_in": "r²SCAN", "starting_structure": "a measured one from the Crystallography Open Database"}, "values": {"gap_slope_with_pressure_meV_per_GPa": 2.9, "gap_slope_with_log_volume_eV": -0.1, "least_direct_gap_slope_with_log_volume_eV": -0.23, "hydrostatic_bulk_modulus_GPa": 33.0}, "ground_state": {"method": "r²SCAN", "program": "dft", "energy_above_hull_meV_per_atom": 0, "band_gap_eV": 3.17, "band_gap_with_spin_orbit_eV": 2.97, "magnetic_order": "none"}, "notes_on_the_results": {"notes": ["With 2% less and more volume (steps of 0.02 in ln V), and the shape and atoms relaxed, the pressure changes by +0.71 and −0.62 GPa, which is a bulk modulus of 33.0 GPa. Each 1% of volume changes a by 0.27% and c by 0.46%.", "The r²SCAN gap changes by +3 meV when squeezed and by −1 meV when stretched, so dE/d ln V is −0.10 eV and dE/dP is 2.9 meV per GPa. The two sides differ, so that slope is rough.", "The least direct gap changes by +5 meV when squeezed and by −4 meV when stretched, so its dE/d ln V is −0.23 eV and its dE/dP is 6.9 meV per GPa.", "A slope of under 1 eV in the volume is within the method's error, so even its sign is unsure.", "The remaining notes are on the crystal's structure and ground state.", "Only estimates put some other structures of this formula higher, so one may still be lower. They rest partly on a stored DFT result in the DFT code's r²SCAN+rVV10, shifted by a fit to the scale of the DFT code's r²SCAN, and partly on a structure that a learned potential relaxed, and DFT didn't."]}, "run_times": {"this_property": ["r²SCAN relaxation in a fixed cell, 5 runs (9 atoms, 384 k-points): from 6 s to 10 s (both of those: 4 steps) on 16 vCPUs (AMD EPYC), summing to 39 s.", "r²SCAN single point with band energies, 3 runs (9 atoms, 80 k-points, bands at 57 k-points): 8 to 9 s each on 4 vCPUs (AMD EPYC), summing to 26 s.", "Together these used 12 vCPU-minutes."]}}